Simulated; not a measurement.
{"formula": "DyPd2Ga", "space_group": "Pnma", "property": "electric field gradients and quadrupole couplings", "method": {"name": "r²SCAN", "program": "our DFT code", "known_error": "In our tests on 74 crystals, 83 quadrupole couplings of various elements lay typically 10% from the measured ones, and within 25% four times in five, though small ones can be far off."}, "notes": ["The gradients are for atoms at rest. Vzz is the tensor's principal value of largest size. A coupling is the size of eQVzz/h, for the isotope's tabulated quadrupole moment Q (Stone, IAEA, INDC(NDS)-0833, 2021).", "The gradient at Pd is what is left of large parts that cancel. In our repeats of gradients over 0.3 × 10²¹ V/m² that passed our other checks, our DFT code's and VASP's sizes differed by over a quarter at 3 of 36 sites of Pd and 12 of 55 of Pt.", "In our tests on five metals of lanthanides with 4f in the core, each relaxed in both codes, our DFT code's and VASP's gradients at atoms other than the lanthanide and Pt differed by up to a quarter, and small ones and their asymmetries by more.", "Any hyperfine field from the 4f moments of Dy is left out.", "The remaining notes are on the crystal's structure and ground state.", "Dy is calculated as trivalent, with its 4f electrons held in the core, so their moment and levels are left out. Its PAW file is pslibrary's, regenerated with an added f projector that was set by agreement with VASP."], "caution": "Some of these results are doubtful; see the notes after them.", "structure": {"cell": {"a": 7.309, "b": 7.099, "c": 5.57}, "sites": [["Dy", "4c", 0.0294, 0.25, 0.1452], ["Pd", "8d", 0.1828, 0.0516, 0.5886], ["Ga", "4c", 0.3834, 0.25, 0.857]], "relaxed_in": "r²SCAN", "starting_structure": "a calculated one from the Materials Project"}, "values": {"sites": {"Dy": {"Vzz_1e21_V_per_m2": null}, "Pd": {"Vzz_1e21_V_per_m2": -6.23, "asymmetry": 0.77, "isotope": "105Pd", "quadrupole_coupling_size_MHz": 99.4, "highest_NQR_line_MHz": 27.3}, "Ga": {"Vzz_1e21_V_per_m2": 4.93, "asymmetry": 0.1, "Vzz_axis": "at 82° to its shortest bond (to Pd)", "isotope": "69Ga", "quadrupole_coupling_size_MHz": 20.4, "highest_NQR_line_MHz": 10.2}}}, "ground_state": {"method": "r²SCAN", "program": "our DFT code", "energy_above_hull_meV_per_atom": 0, "magnetic_order_without_4f_moments": "none"}, "notes_on_the_results": {"notes": ["In 10²¹ V/m², Vzz comes out as +7.38 (asymmetry 0.78) at Dy. That isn't given as a value, since the 4f electrons are frozen as a round shell, which leaves out their own gradient.", "Among the atoms of Ga, Vzz lies along 2 different directions.", "By Löwdin's projections, Ga's p orbital along the axis of Vzz holds 0.77 electrons, and the two across it 0.86 each on average. These counts move charge from anions to cations, so they compare only between sites with like neighbours, and to about 0.03 electron. In our tests an imbalance of under 0.2 electron followed the gradient poorly.", "At Pd, a coarser mesh of k-points may change the gradient by up to a quarter, or by 0.04 × 10²¹ V/m² where it is small."]}, "run_times": {"this_property": ["Our DFT code, r²SCAN single point with electric field gradients, 2 runs (16 atoms): 17 s (300 k-points) and 31 s (672 k-points) on 16 vCPUs (AMD EPYC).", "Our DFT code, r²SCAN single point (16 atoms, 300 k-points): 27 s on 16 vCPUs (AMD EPYC).", "Together these used 20 vCPU-minutes."]}}